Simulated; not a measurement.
{"formula": "GeSb2Te4", "space_group": "R3m", "property": "point defect", "of": {"defect": "Sn on Sb's site", "site": ["Sb", "3a", 0, 0, 0.5739]}, "method": {"name": "HSE06 supercell at one k-point, with the atoms held where r²SCAN+rVV10 left them after a search in PBEsol, and corrected for its size", "program": "VASP 6.6.1, with our DFT code for the band gap and the permittivities, and pydefect 0.10.1 for the correction", "known_error": "Twenty donors' levels were 0.13 eV from measured ones on average, but the eight deeper than 0.1 eV were 0.3 off and the worst 1.2."}, "notes": ["Only the nearest neighbours are listed, so longer bonds may be left out.", "A shallow level's depth isn't the hybrid's own, since the model takes its mass and permittivity from the study in r²SCAN.", "The remaining notes are on the crystal's structure and ground state.", "Without spin–orbit coupling, a narrow gap in r²SCAN+rVV10 of a compound of Sb, Te, Hg or Tl can be too wide as well as too narrow.", "With spin–orbit coupling a gap in r²SCAN+rVV10 is usually too narrow, so it needn't be nearer the real one than the gap without."], "caution": "Some of these results are doubtful; see the notes after them.", "structure": {"cell": {"a": 4.243, "c": 41.948}, "sites": [["Ge", "3a", 0, 0, 0], ["Sb", "3a", 0, 0, 0.1452], ["Sb", "3a", 0, 0, 0.5739], ["Te", "3a", 0, 0, 0.2821], ["Te", "3a", 0, 0, 0.4379], ["Te", "3a", 0, 0, 0.7], ["Te", "3a", 0, 0, 0.8603]], "relaxed_in": "r²SCAN+rVV10", "starting_structure": "a calculated one from the Materials Project"}, "values": {"host_band_gap_eV": 0.4, "stable_charges": [0, -1], "transition_levels": [{"charges": "0/-1", "above_valence_band_eV": 0.0, "below_conduction_band_eV": 0.4, "kind": "shallow acceptor"}]}, "ground_state": {"method": "r²SCAN+rVV10", "program": "our DFT code", "energy_above_hull_meV_per_atom": 15, "magnetic_order": "none"}, "notes_on_the_results": {"notes": ["Charges from +1 to −1 were calculated, in a supercell of 49 atoms whose images lie 11.2 Å apart. There, at one mean-value k-point, away from Γ, VASP relaxed nine defect structures with PBEsol, and then, with r²SCAN+rVV10, the best at each charge that the defect held. A relaxation stops, often at its first step in the second functional, once it is predicted to gain under 4 meV more in the first or 8 meV in the second, and that gain is counted. One that runs out of steps may have up to 50 meV left. The size correction (after Kumagai and Oba) uses a static permittivity of 34 to 156 by axis, from our DFT code's perturbation theory with r²SCAN. That functional gives this crystal a direct gap of only 0.25 eV, so the permittivity is a rough one, from a coarse k-mesh that avoids the points of high symmetry. Of two sites it is on the one that is lowest at a charge of −1, by 0.02 eV in PBEsol. Its other charges were started only there, and on another site its levels may differ.", "VASP then ran HSE06 on two of the defect's structures and on the perfect cell, with the atoms held. Those are the states that were stable in r²SCAN or might become so, and the hybrid hasn't tested any other charge. The valence-band top is the perfect cell's highest level, moved by r²SCAN's step from its k-point to the true top, and the gap of 0.4 eV is HSE06's by our DFT code. Spin–orbit coupling is left out, and may narrow that gap by up to a few tenths of an eV.", "As the Fermi level rises through the gap, the defect's charge goes from 0 to −1. (0/−1) is shallow: no deeper state of its hole was found, and a hydrogen-like model with a calculated band mass of 0.24 free-electron masses binds it by under 0.01 eV. No positive state was found to be stable in the gap.", "Counting from the valence-band top, the study from r²SCAN+rVV10's energies, in the same gap, has (0/−1) shallow, under 0.01 eV from the valence-band top by a hydrogen-like model.", "At a charge of −1, it has 6 Te at 3.06 to 3.17 Å, where Sb had 6 Te at 3.00 to 3.14 Å.", "In HSE06 some of the charge is in a band at a charge of 0, so that state is left out.", "These further numbers aren't settled. A state at a charge of 0 isn't counted, since some of the charge is in a band. If it is counted, then by HSE06's own states, at 0 and −1, (0/−1) lies 0.19 eV inside the valence band. The energy of so spread a hole depends on the cell. At its one k-point, the perfect crystal's highest filled level lies 0.30 eV below the valence-band top, and the hole gains up to 0.09 eV by exchange with itself.", "The remaining notes are on the crystal's structure and ground state.", "Another structure of this formula, one from Alexandria in space group R-3m, lies 7 meV per atom below the crystal."]}, "run_times": {"this_property": ["Our DFT code, r²SCAN single point, 2 runs (7 atoms): 5 s (49 k-points) and 8 s (196 k-points) on 4 vCPUs (AMD EPYC 9R45).", "Our DFT code, r²SCAN single point with band energies, 4 runs (7 atoms): from 6 s (121 k-points, bands at 3 k-points) to 14 s (121 k-points, bands at 88 k-points) on 4 vCPUs, summing to 39 s.", "Our DFT code, HSE06 single point with band energies, 2 runs (7 atoms, 100 k-points, bands at 3 k-points): 74 to 80 s each on 16 vCPUs (AMD EPYC).", "Our DFT code, r²SCAN DFPT permittivity and Born charges with their ground state (7 atoms, 49 k-points): 4.8 min on 4 vCPUs (Intel Xeon 6975P-C).", "Our DFT code, r²SCAN DFPT Γ-point phonons with their ground state (7 atoms, 49 k-points): 14 min on 4 vCPUs (AMD EPYC 9R45).", "pydefect, finite-size charge corrections, 9 runs: 2 to 3 s each on 4 vCPUs (AMD EPYC), summing to 24 s.", "Its runs, timed or not, include those on the perfect crystal, and the semilocal search for the defect's structures."]}}